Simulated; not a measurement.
{"material": "amorphous SiO₂/largely crystalline HfO₂ with an oxide layer of 75% Ce and 25% V", "family": "dipole layers between amorphous silica and largely crystalline hafnia", "design": {"dopant": "V", "codopant": "Ce", "share": 75}, "added_cations_1e14_per_cm2": {"Ce": 5.44, "V": 1.81}, "method": "Learned potentials made this structure. NEP89 quenched the two films, and PET-MAD relaxed them, and then, with every mass set to 25 u, melted the middle of the stack at 5000 K, held it at 3200 K for 4.5 ps, cooled it to 1400 K in 9 ps and then to 100 K, and relaxed it. r²SCAN at 500 eV (PAW, Γ point, dipole correction) then relaxed it for up to 12 steps, towards 0.12 eV/Å. Atoms tagged 0 stayed where the potentials put them, and those tagged 2 moved as one body. The undoped stacks' and crystalline oxides' values were calculated beforehand in the DFT code, with the same PAW files. A threshold shift is the vacuum step of a blank, which is the same stack with a layer of HfO₂, less this stack's.", "check_against_measurements": "This method missed its check: for six elements, differences between mean shifts were 0.32 V off, where 0.25 was allowed and predicting no change gives 0.44. That supports a large change's direction, and not its size. The other quantities are unchecked. No measured shift was compared for Ce. No measured shift was compared for V.", "limits": "There is no silicon channel, gate metal or fixed charge, and the layer was put at the interface by hand. The potentials have no explicit long-range electrostatics. PET-MAD's energies favour large dipoles more than r²SCAN's do, so it probably exaggerates differences between layers. The slab's free faces can set its gap. The melt's height is fixed by an assumed volume for each oxide, which the added thickness mostly repeats.", "note": "This is one small glass. Its step scatters from glass to glass by 0.6 to 1.2 V, depending on the layer, so only the mean of many is a prediction. A state's shares are as the DFT code divides it among the atoms, and another division would give other shares.", "zero_of_the_shifts": "The blank only adds HfO₂ to HfO₂, which should shift nothing, yet its vacuum step lies 0.26 ± 0.05 V from that of the stack with no layer, for an unknown cause. So the zero of these shifts is unsure by about that much, and those from the blank were mostly more negative than the measured ones.", "threshold_shift_of_all_cells_V": {"mean": -0.461, "standard_error": 0.061, "cells": 122, "mean_from_the_stack_with_no_layer": -0.198}, "r2SCAN": {"vacuum_step_hafnia_less_silica_eV": -0.927, "slab_gap_eV": 1.056, "highest_filled_state_shares": {"O": 0.94, "Si": 0.0, "Hf": 0.05, "Ce": 0.01, "V": 0.0}, "lowest_empty_state_shares": {"O": 0.04, "Si": 0.0, "Hf": 0.0, "Ce": 0.96, "V": 0.0}, "threshold_shift_V": -0.643, "largest_force_left_eV_per_angstrom": 0.098, "dopants": {"Ce": {"effective_coordination_number": 4.85, "oxygen_bond_angstrom": 2.233, "share_of_its_oxygens_on_Si": 0.33, "share_of_its_oxygens_on_Hf": 0.44}, "V": {"effective_coordination_number": 4.27, "oxygen_bond_angstrom": 1.757, "share_of_its_oxygens_on_Si": 0.1, "share_of_its_oxygens_on_Hf": 0.5}}, "Si_O_Si_bridges": 43, "oxygens_on_one_Si": 10, "O_O_bonds": 0}, "structure_from_the_learned_potentials": {"cell_angstrom": [10.5, 10.5, 30.0], "elements": "O Si Si O O Si Si O O Si O O O O O O Si Si O O O O O Si O O O O O Si O O Si Si Si O O O O O Si O Si O O Si O Si O O O O O O Si Si Si O Si O Si O O O O O Si Si Si O O O O O O O Hf O O Hf Hf O Hf O Hf O O Hf O O O Hf O O Hf O Hf O O Hf O O O O Hf O O O Hf Hf O O O Hf O Hf O Hf O O O Hf O Hf O Hf O O O Hf O O Hf O O Hf O Hf O O O Hf O O Ce O Ce O O O O O O V O O O O Ce O Ce O Ce O V O O Ce O", "tags": "0111011010010010000011001111000001011000110100110100011000110100110110001221211212112121121222211112112222122112222121112112211212111221221121221111111111111111111111111", "positions_angstrom": [[3.617, 1.126, 7.609], [0.108, 0.797, 11.868], [7.544, 2.876, 10.973], [7.989, 1.402, 10.388], [2.63, 7.328, 5.782], [9.049, 6.578, 12.91], [2.844, 1.498, 11.736], [6.095, 4.151, 6.019], [10.258, 7.367, 13.578], [1.507, 3.139, 6.405], [9.418, 0.23, 6.236], [2.059, 8.305, 10.281], [2.141, 4.634, 6.166], [0.182, 6.115, 6.228], [6.033, 3.031, 10.424], [10.441, 2.784, 6.073], [6.279, 2.517, 6.21], [1.749, 6.162, 6.558], [7.219, 9.412, 7.088], [8.988, 1.961, 8.159], [3.06, 10.375, 11.719], [9.517, 1.327, 12.936], [2.459, 2.173, 5.508], [8.832, 9.543, 7.189], [7.327, 0.005, 13.468], [5.114, 7.883, 11.543], [9.238, 6.549, 11.306], [2.19, 8.277, 13.015], [9.32, 8.074, 6.793], [2.61, 7.685, 8.878], [4.846, 8.746, 6.549], [6.202, 2.205, 7.808], [6.778, 5.261, 7.01], [7.973, 1.468, 13.561], [9.443, 6.507, 7.164], [10.451, 1.182, 10.303], [4.037, 4.9, 13.902], [1.699, 2.822, 8.0], [9.465, 6.393, 8.796], [7.808, 2.2, 5.758], [1.131, 7.904, 14.226], [6.842, 6.354, 10.263], [3.26, 8.761, 6.326], [8.406, 4.195, 10.458], [5.09, 1.649, 5.493], [9.194, 1.832, 6.534], [2.875, 1.807, 10.155], [1.988, 9.135, 11.67], [9.324, 9.931, 8.687], [7.589, 7.2, 13.304], [3.969, 6.852, 9.192], [2.619, 8.9, 7.803], [6.53, 4.688, 8.51], [0.465, 9.731, 11.862], [2.926, 3.796, 13.577], [3.077, 2.262, 8.636], [6.088, 8.315, 7.455], [6.265, 6.781, 6.965], [8.427, 5.848, 10.1], [1.356, 1.672, 12.386], [3.602, 1.123, 5.978], [2.244, 3.237, 14.994], [8.343, 5.433, 6.665], [1.749, 6.509, 8.166], [7.394, 2.684, 12.576], [2.806, 10.161, 18.072], [5.746, 3.326, 8.887], [9.171, 0.929, 9.369], [5.419, 7.25, 10.101], [5.972, 8.356, 9.088], [3.092, 10.142, 5.476], [4.138, 3.494, 8.736], [3.696, 7.374, 17.238], [0.342, 7.686, 22.501], [0.391, 9.437, 24.456], [8.161, 0.777, 19.575], [1.757, 9.436, 22.981], [4.362, 1.997, 20.183], [6.201, 0.134, 18.263], [7.006, 2.429, 22.999], [0.022, 7.446, 20.192], [5.594, 0.684, 22.511], [4.543, 9.089, 18.033], [6.794, 2.484, 20.983], [9.597, 4.18, 24.092], [5.345, 4.93, 16.203], [8.449, 9.433, 24.521], [0.362, 4.018, 20.413], [2.701, 2.485, 17.644], [8.117, 4.179, 22.713], [8.696, 3.56, 17.727], [7.006, 5.93, 22.999], [3.192, 9.434, 24.515], [8.451, 5.933, 24.521], [1.756, 2.435, 22.978], [8.955, 10.366, 17.252], [5.666, 7.617, 20.439], [3.882, 7.436, 19.72], [1.055, 7.286, 18.518], [7.009, 9.431, 22.995], [1.63, 9.721, 20.887], [4.413, 9.9, 20.03], [5.636, 2.429, 24.472], [5.59, 4.178, 22.513], [1.755, 5.936, 22.981], [2.872, 7.686, 22.697], [9.62, 5.644, 20.023], [8.12, 7.681, 22.708], [9.596, 7.682, 24.091], [2.686, 0.637, 19.921], [6.406, 5.794, 20.756], [5.591, 7.674, 22.512], [8.45, 2.429, 24.525], [9.598, 0.682, 24.09], [5.636, 5.927, 24.472], [4.521, 3.553, 17.376], [0.34, 4.184, 22.5], [6.014, 0.727, 20.26], [5.095, 1.982, 16.151], [7.914, 5.945, 16.023], [0.393, 2.435, 24.457], [3.719, 6.241, 15.53], [9.522, 2.671, 20.62], [4.339, 4.183, 24.093], [5.635, 9.431, 24.462], [2.71, 6.173, 18.738], [1.62, 5.915, 20.756], [2.874, 0.683, 22.695], [5.297, 7.199, 14.634], [4.339, 7.682, 24.093], [0.203, 4.699, 15.936], [6.837, 9.333, 20.856], [10.044, 0.758, 20.518], [2.87, 4.188, 22.697], [0.392, 5.933, 24.458], [8.027, 9.323, 18.77], [0.345, 0.689, 22.499], [4.34, 0.682, 24.092], [9.016, 7.568, 18.44], [1.654, 2.342, 20.856], [8.123, 0.681, 22.705], [5.497, 3.884, 20.366], [3.193, 2.434, 24.508], [3.193, 5.936, 24.512], [6.754, 5.371, 14.577], [3.621, 2.6, 12.643], [7.776, 1.839, 17.358], [4.71, 0.255, 13.762], [4.944, 9.629, 16.079], [2.654, 0.571, 15.496], [2.869, 4.934, 16.928], [0.911, 4.272, 18.413], [4.011, 4.602, 19.202], [1.496, 3.43, 16.895], [8.952, 5.039, 13.49], [9.498, 9.23, 20.292], [0.747, 9.104, 15.247], [0.717, 0.818, 18.923], [10.497, 3.545, 14.2], [1.514, 4.325, 12.926], [5.891, 8.839, 13.385], [1.916, 6.757, 15.008], [9.405, 5.633, 17.627], [0.395, 2.202, 16.394], [4.307, 0.567, 15.37], [6.315, 8.079, 18.592], [6.143, 3.243, 18.504], [0.882, 10.425, 16.891], [8.186, 2.226, 14.977]]}, "structure_after_r2SCAN": {"cell_angstrom": [10.5, 10.5, 30.0], "elements": "O Si Si O O Si Si O O Si O O O O O O Si Si O O O O O Si O O O O O Si O O Si Si Si O O O O O Si O Si O O Si O Si O O O O O O Si Si Si O Si O Si O O O O O Si Si Si O O O O O O O Hf O O Hf Hf O Hf O Hf O O Hf O O O Hf O O Hf O Hf O O Hf O O O O Hf O O O Hf Hf O O O Hf O Hf O Hf O O O Hf O Hf O Hf O O O Hf O O Hf O O Hf O Hf O O O Hf O O Ce O Ce O O O O O O V O O O O Ce O Ce O Ce O V O O Ce O", "tags": "0111011010010010000011001111000001011000110100110100011000110100110110001221211212112121121222211112112222122112222121112112211212111221221121221111111111111111111111111", "positions_angstrom": [[3.617, 1.126, 7.609], [0.229, 0.693, 11.84], [7.566, 2.814, 10.97], [8.044, 1.352, 10.401], [2.63, 7.328, 5.782], [9.412, 6.191, 12.852], [2.992, 1.276, 11.643], [6.095, 4.151, 6.019], [10.743, 6.759, 13.503], [1.507, 3.139, 6.405], [9.418, 0.23, 6.236], [1.967, 8.211, 10.255], [2.141, 4.634, 6.166], [0.182, 6.115, 6.228], [6.057, 2.984, 10.417], [10.441, 2.784, 6.073], [6.279, 2.517, 6.21], [1.749, 6.162, 6.558], [7.219, 9.412, 7.088], [8.988, 1.961, 8.159], [3.138, 10.175, 11.584], [9.669, 1.308, 12.89], [2.459, 2.173, 5.508], [8.832, 9.543, 7.189], [7.614, -0.168, 13.518], [5.259, 7.706, 11.6], [9.413, 6.395, 11.257], [2.395, 8.073, 12.921], [9.32, 8.074, 6.793], [2.61, 7.685, 8.878], [4.846, 8.746, 6.549], [6.202, 2.205, 7.808], [6.778, 5.261, 7.01], [8.128, 1.345, 13.546], [9.443, 6.507, 7.164], [10.526, 1.084, 10.287], [4.644, 4.364, 13.875], [1.699, 2.822, 8.0], [9.465, 6.393, 8.796], [7.808, 2.2, 5.758], [1.564, 7.414, 14.154], [6.938, 6.359, 10.221], [3.26, 8.761, 6.326], [8.408, 4.135, 10.442], [5.09, 1.649, 5.493], [9.194, 1.832, 6.534], [2.9, 1.721, 10.115], [2.04, 8.982, 11.662], [9.324, 9.931, 8.687], [8.031, 6.816, 13.417], [3.969, 6.852, 9.192], [2.619, 8.9, 7.803], [6.53, 4.688, 8.51], [0.549, 9.626, 11.956], [3.433, 3.398, 13.504], [3.077, 2.262, 8.636], [6.088, 8.315, 7.455], [6.265, 6.781, 6.965], [8.487, 5.794, 10.078], [1.521, 1.535, 12.342], [3.602, 1.123, 5.978], [2.706, 2.762, 14.849], [8.343, 5.433, 6.665], [1.749, 6.509, 8.166], [7.44, 2.556, 12.585], [3.388, 9.609, 17.876], [5.746, 3.326, 8.887], [9.213, 0.918, 9.362], [5.467, 7.21, 10.09], [5.972, 8.356, 9.088], [3.092, 10.142, 5.476], [4.138, 3.494, 8.736], [4.234, 6.803, 17.209], [0.939, 6.955, 22.332], [0.988, 8.706, 24.287], [8.694, 0.121, 19.428], [2.354, 8.705, 22.812], [4.897, 1.273, 20.042], [6.756, -0.503, 18.071], [7.603, 1.698, 22.831], [0.586, 6.83, 20.096], [6.191, -0.047, 22.342], [5.133, 8.545, 17.819], [7.34, 1.782, 20.809], [10.194, 3.449, 23.923], [5.872, 4.382, 16.189], [9.046, 8.702, 24.352], [0.888, 3.332, 20.268], [3.157, 1.845, 17.406], [8.714, 3.448, 22.544], [9.267, 2.976, 17.796], [7.603, 5.199, 22.83], [3.789, 8.703, 24.347], [9.048, 5.202, 24.352], [2.354, 1.704, 22.81], [9.482, 9.77, 17.108], [6.26, 6.892, 20.254], [4.445, 6.628, 19.757], [1.597, 6.594, 18.428], [7.606, 8.7, 22.826], [2.211, 8.944, 20.703], [4.97, 9.179, 19.822], [6.233, 1.698, 24.303], [6.187, 3.448, 22.344], [2.352, 5.205, 22.812], [3.469, 6.955, 22.528], [10.19, 5.001, 19.951], [8.717, 6.95, 22.539], [10.193, 6.951, 23.922], [3.236, -0.079, 19.788], [7.004, 5.063, 20.558], [6.188, 6.944, 22.344], [9.047, 1.698, 24.356], [10.195, -0.048, 23.921], [6.233, 5.197, 24.303], [4.988, 2.933, 17.228], [0.937, 3.454, 22.331], [6.553, 0.031, 20.122], [5.404, 1.443, 15.846], [8.503, 5.255, 15.927], [0.99, 1.704, 24.288], [4.238, 5.727, 15.514], [10.046, 1.996, 20.522], [4.936, 3.452, 23.924], [6.232, 8.701, 24.293], [3.249, 5.487, 18.719], [2.202, 5.171, 20.61], [3.471, -0.048, 22.526], [5.79, 6.669, 14.61], [4.936, 6.951, 23.924], [0.755, 4.251, 15.836], [7.41, 8.634, 20.669], [10.576, 0.104, 20.414], [3.467, 3.457, 22.528], [0.989, 5.202, 24.289], [8.565, 8.686, 18.629], [0.942, -0.042, 22.33], [4.937, -0.049, 23.923], [9.559, 6.945, 18.388], [2.187, 1.616, 20.688], [8.72, -0.049, 22.536], [6.062, 3.189, 20.212], [3.79, 1.704, 24.339], [3.79, 5.205, 24.344], [7.218, 4.732, 14.528], [3.975, 2.172, 12.541], [8.351, 1.261, 17.285], [5.017, -0.293, 13.52], [5.394, 9.11, 15.803], [2.979, -0.008, 15.23], [3.371, 4.347, 16.824], [1.43, 3.609, 18.278], [4.525, 3.858, 19.075], [1.969, 2.85, 16.727], [9.336, 4.602, 13.252], [10.041, 8.597, 20.171], [1.085, 8.441, 15.298], [1.233, 0.141, 18.803], [11.006, 3.3, 14.021], [2.098, 4.084, 12.851], [6.335, 8.398, 13.441], [2.553, 6.327, 14.77], [9.937, 5.025, 17.569], [0.787, 1.691, 16.208], [4.644, 0.033, 15.126], [6.842, 7.432, 18.391], [6.634, 2.514, 18.306], [1.38, 9.939, 16.759], [8.312, 2.112, 14.961]]}, "run_times": ["melt and quench of 2 cells with the learned potential PET-MAD, 64 runs (169 atoms): 2,076 to 7,426 s each on 4 vCPUs (AMD EPYC, Intel Xeon).", "r²SCAN relaxation, 126 runs (169 atoms): 527 to 4,284 s each on 16 vCPUs (AMD EPYC, Intel Xeon).", "HSE06 single point, 4 runs (169 atoms): 1,064 to 1,341 s each on 16 vCPUs (AMD EPYC, Intel Xeon).", "r²SCAN relaxation, with no result as it passed its time limit: 21,604 s on 16 vCPUs (Intel Xeon)."]}